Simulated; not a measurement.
{"formula": "LaInTe2", "space_group": "R-3m", "property": "refractive index and optical absorption", "method": {"name": "r²SCAN+rVV10 by independent particles, moved to HSE06's gap, without excitons, local fields, phonons or spin–orbit coupling", "program": "dft", "known_error": "In our tests on 54 crystals with direct gaps over 1.2 eV, it missed the refractive index measured below the gap by 3% on average, while Abbe numbers were about a quarter too high, and absorption near the edge was often only half the measured."}, "notes": ["If p, d or f levels of Te form a band edge, spin–orbit coupling mixes them, which can brighten a weak or forbidden transition, though not one that parity forbids, and can shrink the spread between polarisations. r²SCAN+rVV10 misplaces the f levels of La, so the transitions from or to them are unreliable.", "Coordinates of k are in the reciprocal axes of the conventional cell.", "The remaining notes are on the crystal's structure and ground state.", "The crystal lies 113 meV per atom above another structure of this formula, one from Alexandria in space group Amm2."], "caution": "Some of these results are doubtful; see the notes after them.", "structure": {"cell": {"a": 4.586, "c": 24.047}, "sites": [["La", "3a", 0, 0, 0], ["In", "3b", 0, 0, 0.5], ["Te", "6c", 0, 0, 0.2563]], "relaxed_in": "r²SCAN+rVV10", "starting_structure": "a calculated one from the Alexandria database"}, "values": {"refractive_index_at_long_wavelengths": 3.14, "electronic_permittivity": 9.85, "refractive_index_at_589_nm": 3.86, "refractive_index_at_589_nm_by_polarisation": {"across c": 3.81, "along c": 3.96}, "birefringence_at_long_wavelengths": 0.096, "birefringence_at_589_nm": 0.148, "abbe_number": null, "onset_of_direct_absorption_at_1_per_μm_eV": 1.71, "onset_above_band_gap_eV": 1.14, "onset_of_direct_absorption_at_10_per_μm_eV": 2.32, "direct_absorption_at_589_nm_per_μm": 5.1, "efficiency_of_an_ideal_solar_cell_0.5_μm_thick_by_direct_absorption_percent": 5.8}, "ground_state": {"method": "r²SCAN+rVV10", "program": "dft", "energy_above_hull_meV_per_atom": 113, "magnetic_order": "none"}, "notes_on_the_results": {"notes": ["Every transition is moved up by 0.18 eV, which makes the least direct gap 1.56 eV, as in HSE06. The band gap in HSE06 is 0.58 eV, and without phonons nothing is absorbed between the two.", "The transition across r²SCAN+rVV10's least direct gap, at a point near k = (0.01, 0.03, 1.5), is weak: its Kane energy 2|p|²/m is 0.04 eV, as a mean over polarisations (0.07 across c and 0.00 along c). The first transition at that point whose mean Kane energy is 1 eV or more lies 1.06 eV higher.", "Some polarisation reaches 1 per μm at 1.69 eV, and at 1.78 eV all of them do, a spread of 0.09 eV. By axis, it is first reached at 1.78 eV across c and 1.69 eV along c.", "Up to 9 eV, the mean ε₂, smoothed by 0.1 eV, has peaks of 19 at 3.8 eV and 2.7 at 7.8 eV.", "Light of 589 nm lies above the direct gap, so the index there is the real part of a complex one, which we haven't tested and which can change fast with the wavelength. The mean index rises by 0.4499 from 656 to 486 nm, for an Abbe number of 6.4, which doesn't count, since the crystal absorbs at or near those wavelengths.", "Sunlight (AM1.5G) offers 63.3 mA/cm² above the band gap of 0.58 eV, of which a film 500 nm thick on a mirror, with no reflection at its front, absorbs 22.2 by direct transitions. With only the radiative loss of a perfect absorber with that gap, a film's efficiency would be 5.8%. With so indirect a gap a real film also absorbs with a phonon's help, as silicon does, and could be far more efficient.", "Spin–orbit coupling, which is left out, narrows the least direct gap by 0.10 eV, and may move the onsets by as much.", "The onsets share the error of HSE06's gap. In our tests on 27 semiconductors to which it gave under 1 eV, HSE06 missed the measured gap by 0.2 eV on average.", "The remaining notes are on the crystal's structure and ground state.", "In r²SCAN+rVV10, a gap as narrow as this crystal's is often half the real one, or less."]}, "run_times": {"this_property": ["HSE06 single point with band energies (4 atoms, 108 k-points, bands at 3 k-points): 17 s on 16 vCPUs (AMD EPYC).", "r²SCAN+rVV10 single point with independent-particle optics (4 atoms, 256 k-points, 66 bands, k·p interpolation between the k-points): 24 s on 4 vCPUs (AMD EPYC).", "r²SCAN+rVV10 single point with independent-particle optics (4 atoms, 256 k-points, 1 k-point for the optics, 20 empty bands): 12 s on 4 vCPUs (AMD EPYC).", "Together these used 6.9 vCPU-minutes."]}}